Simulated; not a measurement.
{"formula": "RbSc5Te8", "space_group": "C2/m", "property": "orbital make-up of the electronic states", "method": {"name": "r²SCAN+rVV10, with Löwdin's projections of the states", "program": "our DFT code", "known_error": "In our tests on 61 crystals, our DFT code and VASP agreed within 0.05 eV on a centre and 1 point on a share nine times in ten, but another choice of orbitals often changes a share by 10 to 60% of itself, and typically moves a centre by 0.1 eV, or by 0.3 for an early metal's d and 0.7 for a metal's p."}, "notes": ["Our DFT code projects the states on free atoms' orbitals, made orthogonal by Löwdin's method, and our own script averages over energy, so counts and shares are approximate.", "A shell's centre is the mean energy of the middle 80% of its filled states, over all its element's atoms, and its marks are the means around their 10% and 90% points. Its count includes its share of the bonds, so a formally empty shell has one too.", "Energies are from the valence-band top, and states are counted down to −17 eV. A shell may have gaps between its marks, so its centre is a mean and needn't be a level. Weight in a distant band can pull a mark far out, and the centre too.", "The shares of the highest filled and the lowest empty state are means over any states that are degenerate with them. Those within 0.3 eV can differ, since a flatter band nearby can outweigh that state.", "The rest of the states lies in shells that aren't named, such as most elements' outer s, or in no orbital, as between the atoms. Most metals' empty p shells aren't projected on, so their neighbours' counts and shares take in part of that weight.", "The d shell of Sc is wide enough to take in part of the neighbours' states, so its weight in the filled states can be too high.", "These states are calculated without spin–orbit coupling, which would split Rb 4p and Te 5p.", "The remaining notes are on the crystal's structure and ground state.", "Without spin–orbit coupling, a narrow gap in r²SCAN+rVV10 of a compound of Sb, Te, Hg or Tl can be too wide as well as too narrow.", "With spin–orbit coupling a gap in r²SCAN+rVV10 is usually too narrow, so it needn't be nearer the real one than the gap without."], "structure": {"cell": {"a": 21.342, "b": 4.149, "c": 10.239, "beta": 104.3}, "sites": [["Rb", "2a", 0, 0, 0], ["Sc", "2d", 0, 0.5, 0.5], ["Sc", "4i", 0.1557, 0, 0.4766], ["Sc", "4i", 0.2052, 0, 0.845], ["Te", "4i", 0.0749, 0, 0.6659], ["Te", "4i", 0.2623, 0, 0.3415], ["Te", "4i", 0.3361, 0, 0.0015], ["Te", "4i", 0.4156, 0, 0.6865]], "relaxed_in": "r²SCAN+rVV10", "starting_structure": "a calculated one from the Materials Project"}, "values": {"filled_shells": {"Rb 4p": {"electrons_per_atom": 6.0, "centre_eV": -11.91, "lower_mark_eV": -12.1, "upper_mark_eV": -11.8}, "Sc 3d": {"electrons_per_atom": 1.7, "centre_eV": -2.36, "lower_mark_eV": null, "upper_mark_eV": -1.2}, "Te 5s": {"electrons_per_atom": 1.8, "centre_eV": -10.83, "lower_mark_eV": -11.5, "upper_mark_eV": -9.6}, "Te 5p": {"electrons_per_atom": 4.7, "centre_eV": -2.41, "lower_mark_eV": -4.0, "upper_mark_eV": -1.1}}, "shares_within_0.3_eV_of_the_valence_band_top_percent": {"Te 5p": 89, "Sc 3d": 9, "the rest": 2}, "shares_within_0.3_eV_of_the_conduction_band_bottom_percent": {"Sc 3d": 85, "Te 5p": 7, "the rest": 7}, "shares_of_the_highest_filled_state_percent": {"Te 5p": 97, "Sc 3d": 1, "the rest": 2}, "shares_of_the_lowest_empty_state_percent": {"Sc 3d": 88, "Te 5p": 4, "the rest": 8}}, "ground_state": {"method": "r²SCAN+rVV10", "program": "our DFT code", "energy_above_hull_meV_per_atom": 0, "magnetic_order": "none"}, "notes_on_the_results": {"notes": ["Part of Sc 3d lies far down, among the s bands, which pull its lower mark down to −7.0 eV, so that isn't given as a value.", "The highest energy at which Rb 4p holds most of the states is −11.78 eV, with no empty range between that and the next filled states."]}, "run_times": {"this_property": ["Our DFT code, r²SCAN+rVV10 single point with density of states (14 atoms, 147 k-points, 1,176-point k-mesh for the density of states): 1.7 min on 16 vCPUs (AMD EPYC)."]}}